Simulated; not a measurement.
{"formula": "NaMgCoH6", "space_group": "F-43m", "property": "electric field gradients and quadrupole couplings", "method": {"name": "r²SCAN", "program": "dft", "known_error": "In our tests on 74 crystals, 83 quadrupole couplings of various elements lay typically 10% from the measured ones, and within 25% four times in five, though small ones can be far off."}, "notes": ["The gradients are for atoms at rest. Vzz is the tensor's principal value of largest size. A coupling is the size of eQVzz/h, for the isotope's tabulated quadrupole moment Q (Stone, IAEA, INDC(NDS)-0833, 2021).", "Our tests had no ²H.", "The remaining notes are on the crystal's structure and ground state.", "The gap in r²SCAN is typically 20 to 30% too narrow, by our tests."], "values": {"sites": {"Na": {"Vzz_1e21_V_per_m2": 0.0}, "Mg": {"Vzz_1e21_V_per_m2": 0.0}, "Co": {"Vzz_1e21_V_per_m2": 0.0}, "H": {"Vzz_1e21_V_per_m2": 1.03, "asymmetry": 0.05, "Vzz_axis": "along ⟨100⟩ (towards a neighbouring Co)", "isotope": "2H", "quadrupole_coupling_size_MHz": 0.071, "highest_NQR_line_MHz": 0.054}}}, "structure": {"cell": {"a": 6.561}, "sites": [["Na", "4a", 0, 0, 0], ["Mg", "4b", 0.5, 0.5, 0.5], ["Co", "4c", 0.25, 0.25, 0.25], ["H", "24g", 0.0189, 0.25, 0.25]], "relaxed_in": "r²SCAN", "starting_structure": "a calculated one, made by putting other elements into a structure from the Materials Project or the Crystallography Open Database and relaxing it with the learned potential PET-OMat"}, "ground_state": {"method": "r²SCAN", "program": "dft", "energy_above_hull_meV_per_atom": 0, "magnetic_order": "none"}, "notes_on_the_results": {"notes": ["Among the atoms of H, Vzz lies along 3 different directions."]}, "run_times": {"this_property": ["r²SCAN single point with electric field gradients (9 atoms, 8×8×8 k-mesh): 7 s on 4 vCPUs (Intel Xeon)."]}}